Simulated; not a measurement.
{"formula": "Ba4Mg3Ga", "space_group": "P4/mmm", "property": "Bader charges", "method": {"name": "r²SCAN, with Bader's analysis of the density", "program": "our DFT code", "known_error": "In our tests on over 100 crystals, our DFT code's and VASP's mean charges of an element differed by 0.01 e in the median, and by about 0.3 e at most, in perchlorates, where our DFT code's match a calculation with all the electrons."}, "notes": ["Sites are numbered by element in the order of the structure's list, and are given only where an element's atoms differ by 0.05 e or more.", "A Bader charge is not an oxidation state: in a salt it's usually smaller, and in an alloy it also counts how the atoms share the space.", "Our own script averages the atoms' charges, and gives any maximum of the density on a bond between two like atoms of a non-metal or metalloid to those atoms.", "Electrons between the atoms, as in an electride, count as an atom's unless the density has a maximum there."], "values": {"mean_charges_e": {"Ba": 0.95, "Mg": -0.82, "Ga": -1.34}, "charges_of_unlike_sites_e": {"Ba1": 0.88, "Ba2": 1.01, "Mg1": -0.88, "Mg2": -0.79}, "mean_basin_volumes_Å3": {"Ba": 34.7, "Mg": 45.2, "Ga": 42.1}}, "structure": {"cell": {"a": 4.237, "c": 17.638}, "sites": [["Ba", "2g", 0, 0, 0.1301], ["Ba", "2g", 0, 0, 0.3916], ["Mg", "1c", 0.5, 0.5, 0], ["Mg", "2h", 0.5, 0.5, 0.2581], ["Ga", "1d", 0.5, 0.5, 0.5]], "relaxed_in": "r²SCAN", "starting_structure": "a calculated one from the Alexandria database"}, "ground_state": {"method": "r²SCAN", "program": "our DFT code", "energy_above_hull_meV_per_atom": 57, "magnetic_order": "none"}, "run_times": {"this_property": ["Our DFT code, r²SCAN single point with Bader charges (8 atoms, 256 k-points): 19 s on 4 vCPUs (AMD EPYC)."]}}